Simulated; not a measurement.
{"formula": "AgPdIrF6", "space_group": "P4_2nm", "property": "band gap and magnetic moments under pressure", "method": {"name": "r²SCAN, from cells of slightly less and more volume with the shape and atoms relaxed, at 0 K", "program": "dft", "known_error": "In our tests of r²SCAN on nine mostly stiff crystals without moments, the gap's dE/d ln V was on average 1.0 eV from the measured one and its dE/dP 7 meV per GPa, though a soft crystal's error per GPa can be many times that, and those tests say nothing of a magnet's slopes."}, "notes": ["The values leave out spin–orbit coupling.", "The remaining notes are on the crystal's structure and ground state.", "The ground state's band edges weren't searched for again with spin–orbit coupling, so its gap with that may be too wide. The ground state's two gaps alone don't show whether spin–orbit coupling has inverted the bands.", "With spin–orbit coupling a gap in r²SCAN is usually too narrow, unless the bands are inverted, so it needn't be nearer the real one than the gap without.", "r²SCAN can choose the wrong magnetic order, or give one to a crystal that really has none."], "caution": "Some of these results are doubtful; see the notes after them.", "structure": {"cell": {"a": 5.001, "c": 10.388}, "sites": [["Ag", "2a", 0, 0, 0], ["Pd", "2a", 0, 0, 0.3293], ["Ir", "2a", 0, 0, 0.6661], ["F", "4c", 0.1745, 0.1745, 0.5137], ["F", "4c", 0.1878, 0.1878, 0.8119], ["F", "4c", 0.2166, 0.2166, 0.171]], "relaxed_in": "r²SCAN", "starting_structure": "a calculated one from the Alexandria database"}, "values": {"gap_slope_with_pressure_meV_per_GPa": null, "gap_slope_with_log_volume_eV": null, "least_direct_gap_slope_with_log_volume_eV": null, "log_moment_slope_with_log_volume": null, "hydrostatic_bulk_modulus_GPa": null}, "ground_state": {"method": "r²SCAN", "program": "dft", "energy_above_hull_meV_per_atom": 58, "band_gap_eV": 0.43, "band_gap_with_spin_orbit_eV": 0.26, "magnetic_order": "antiferromagnetic"}, "notes_on_the_results": {"notes": ["The atoms move on by up to 0.27 Å once they are relaxed more tightly, even with no strain, so the numbers that follow may be far off, and don't count as results. With 2% less and more volume (steps of 0.02 in ln V), and the shape and atoms relaxed, in the same magnetic order, the pressure changes by +0.96 and −0.87 GPa, which is a bulk modulus of 45.8 GPa. Each 1% of volume changes a by 0.45% and c by 0.10%. The r²SCAN gap changes by +10 meV when squeezed and by −7 meV when stretched, so dE/d ln V is −0.43 eV and dE/dP is 9.3 meV per GPa. The least direct gap changes by +9 meV when squeezed and by −6 meV when stretched, so its dE/d ln V is −0.38 eV and its dE/dP is 8.4 meV per GPa. The integral of the spin density's size, which is 0.22 μB per atom, changes by +0.37% when squeezed and by −0.49% when stretched, so d ln m/d ln V is −0.22.", "Its elastic constants didn't settle whether the structure is mechanically stable, and these results are for it with its symmetry kept.", "The remaining notes are on the crystal's structure and ground state.", "Without a U, the gap in r²SCAN of a compound with moments on an open d shell can be several times too narrow."]}, "run_times": {"this_property": ["r²SCAN relaxation in a fixed cell, 9 runs (36 atoms, 72 k-points, spin-polarised): from 1.9 min (4 steps) to 8.2 min (8 steps) on 16 vCPUs, summing to 40 min.", "r²SCAN single point with band energies, 3 runs (36 atoms, 72 k-points, bands at 19 k-points, spin-polarised): 44 s to 1.8 min each on 16 vCPUs, summing to 3.8 min.", "Together these used 12 vCPU-hours."]}}